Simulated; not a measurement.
{"formula": "Hf2Fe12P7", "space_group": "P-6", "property": "electric field gradients and quadrupole couplings", "method": {"name": "r²SCAN", "program": "dft", "known_error": "In our tests on 74 crystals, none a known magnet or with a U, 83 quadrupole couplings lay typically 10% from the measured ones, but small ones can be far off, and in four salts with nearly degenerate d orbitals Fe's Mössbauer splittings were mostly 1.6 to 3 times too large."}, "notes": ["The gradients are for atoms at rest. Vzz is the tensor's principal value of largest size. A coupling is the size of eQVzz/h, for the isotope's tabulated quadrupole moment Q (Stone, IAEA, INDC(NDS)-0833, 2021). A site's number counts its element's sites in the structure's order.", "Spin–orbit coupling is left out, which can move the gradients at and beside Hf. In our tests it moved some heavy elements' by next to nothing, and Bi's in Bi₂Se₃ by over half.", "The gradients are those of the magnetic state, whose order, uneven filling of the orbitals or slight distortion can give a site a gradient or an asymmetry that the structure's symmetry forbids. Where it makes a site's atoms differ, the largest is given. An NQR line leaves out the hyperfine field of that order, which would split it.", "The remaining notes are on the crystal's structure and ground state.", "r²SCAN puts the magnetic metals Cr, Fe and Co too low in energy beside many of their compounds, so one that has been made can seem unstable, most of all where that element is among its competing phases.", "r²SCAN can give a metal moments that are too large, or that the real one lacks, and can choose the wrong order."], "caution": "Some of these results are doubtful; see the notes after them.", "structure": {"cell": {"a": 8.82, "c": 3.616}, "sites": [["Hf", "1a", 0, 0, 0], ["Hf", "1d", "1/3", "2/3", 0.5], ["Fe", "3j", 0.0934, 0.3938, 0], ["Fe", "3j", 0.3848, 0.2113, 0], ["Fe", "3k", 0.0522, 0.7694, 0.5], ["Fe", "3k", 0.5448, 0.1164, 0.5], ["P", "1e", "2/3", "1/3", 0], ["P", "3j", 0.0857, 0.6364, 0], ["P", "3k", 0.2562, 0.043, 0.5]], "relaxed_in": "r²SCAN", "starting_structure": "a calculated one from the Materials Cloud three-dimensional crystals database, as copied in the data set Massive Atomic Diversity"}, "values": {"sites": {"Hf1": {"Vzz_1e21_V_per_m2": 5.21, "asymmetry": 0.0, "Vzz_axis": "along c", "isotope": "177Hf", "quadrupole_coupling_size_MHz": 425, "highest_NQR_line_MHz": 91.0}, "Hf2": {"Vzz_1e21_V_per_m2": -0.9, "asymmetry": 0.0, "Vzz_axis": "along c", "isotope": "177Hf", "quadrupole_coupling_size_MHz": 73.3, "highest_NQR_line_MHz": 15.7}, "Fe1": {"Vzz_1e21_V_per_m2": -1.68, "asymmetry": 0.23}, "Fe2": {"Vzz_1e21_V_per_m2": -2.0, "asymmetry": 0.93}, "Fe3": {"Vzz_1e21_V_per_m2": 1.57, "asymmetry": 0.55}, "Fe4": {"Vzz_1e21_V_per_m2": 7.59, "asymmetry": 0.74}, "P1": {"Vzz_1e21_V_per_m2": 4.21, "asymmetry": 0.0}, "P2": {"Vzz_1e21_V_per_m2": -2.42, "asymmetry": 0.69}, "P3": {"Vzz_1e21_V_per_m2": -1.74, "asymmetry": 0.8}}}, "ground_state": {"method": "r²SCAN", "program": "dft", "energy_above_hull_meV_per_atom": 8, "magnetic_order": "ferrimagnetic", "kind_of_order_is_decided_in_this_method": false}, "notes_on_the_results": {"notes": ["At Fe1, Fe2, Fe3, Fe4, P1, P2 and P3, a coarser mesh of k-points may change the gradient by up to a quarter, or by 0.04 × 10²¹ V/m² where it is small.", "Where the asymmetry is near 1, Vzz's sign and axis say little.", "The remaining notes are on the crystal's structure and ground state.", "The magnetic order is undecided, since the lowest states are too close to rank with confidence."]}, "run_times": {"this_property": ["r²SCAN single point with electric field gradients, 2 runs (21 atoms, spin-polarised): 2.2 min (504 k-points) and 4.7 min (1,152 k-points) on 16 vCPUs (AMD EPYC)."]}}